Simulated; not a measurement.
{"material": "Ag(001) on SrO-ended SrTiO₃(001) (cubic perovskite structure)", "family": "metal films on oxides and halides", "design": {"metal": "Ag(001)", "substrate": "SrTiO3(001):SrO"}, "interface": "Ag(001) on SrO-ended SrTiO₃(001) (cubic perovskite structure)", "metal_structure": "fcc", "model": "A clean film on a clean face, at 0 K. It is strained to a common cell with at least six of its atoms to a layer, and never to a smaller one or a multiple of that, even where the two lattices match, so it usually meets the face at many different sites. The work of adhesion is the work to part them, or twice the metal's surface energy if that is less. The contact angle follows from it by the Young–Dupré equation.", "method": "r²SCAN+rVV10 with PAW at 450 eV, in the DFT code. The learned potential PET-MAD searched for the face's reconstruction and the film's placing, and DFT relaxed the lowest that it found, with the ceramic's lower half held and the film's outer layers rigid. There is no dipole correction. Each material's crystal and surface energy, and an insulator's band edges, were calculated once beforehand, and aren't among this design's timed runs.", "check_against_measurements": {"summary": "The work of adhesion was compared with published wetting, mostly read at second hand (Harding 1970, Ogino 1973, Li 1992, Gladkikh 2015, and others). Nearly all is of liquid drops, whose works were divided by 0.78, the median ratio of the liquids' measured tensions to the calculated surface energies. On 46 pairs, changes were 0.73 J/m² off, against 0.84 for predicting none, but changes of substrate alone were no better than predicting none, and Fe, Co and Ni on silica came out about 1 J/m² too low. So the least change is supported only for a change of metal. A single contact angle, fitted to all pairs, does better, at 0.60. Pairs that reacted in the laboratory were left out, though some are allowed here, such as Ti on MgO. The angle was not scored, and the height and the barrier are unchecked. Three pairs that were found later, on Y₂O₃ and BaTiO₃, were missed by 0.4 to 0.6 J/m², and leave those figures nearly as they are. Only 16 of the listed crystals were compared, so the rest are unchecked, as are films of Sb, Bi and compounds.", "properties": {"work of adhesion": {"bar": "missed, with an error in a change of 0.73 J/m² where at most 0.45 was allowed, and 73% of signs right where 80% were needed", "least_change_taken_as_resolved": "0.8 J/m²"}}, "failed": {"a work of adhesion's change between two substrates": "an error in a change of 0.68 J/m², against a bar of 0.45 and 0.60 for predicting no change"}}, "warnings": ["There is no Hubbard U, and no spin unless the metal is a magnet, so electrons that pass to the oxide's cations are poorly described."], "work_of_adhesion_J_per_m2": 0.69, "work_to_part_J_per_m2": 0.69, "work_to_part_before_sides_relax_J_per_m2": 0.76, "work_to_part_by_PET_MAD_J_per_m2": 0.37, "contact_angle_degrees": 118, "metal_surface_energy_J_per_m2": 1.29, "ceramic_surface_energy_mean_of_both_faces_J_per_m2": 1.43, "first_layer_above_highest_ceramic_atom_angstrom": 2.65, "first_layer_to_nearest_ceramic_atom": {"Ag–Sr": {"least_angstrom": 3.07, "mean_angstrom": 3.27}, "Ag–O": {"least_angstrom": 2.56, "mean_angstrom": 3.12}, "Ag–Ti": {"least_angstrom": 4.47, "mean_angstrom": 4.86}}, "area_angstrom2": 75.9, "film_principal_strains": [0.008, 0.008], "angle_as_laid_between_film_shortest_in_plane_bond_and_face_shortest_repeat_degrees": 26.6, "k_mesh": [3, 3, 1], "electron_barrier_with_HSE06_edges_eV": 1.33, "ceramic_HSE06_gap_on_its_mesh_eV": 3.36, "barrier_range_over_the_middle_atoms_eV": 0.15, "barrier_definition": "The bulk's HSE06 conduction edge, lined up on the electrostatic potential at the slab's middle atoms, less the slab's r²SCAN+rVV10 Fermi level. The range is the span of those atoms' line-ups. That span is between single sites of a thin, relaxed slab, and isn't the mean's error. In 101 test designs the innermost atoms alone moved the mean by at most about 0.25 eV.", "bulk_HSE06_and_r2SCAN_edges_seconds_on_16_CPUs": 19, "structure_relaxed_by_PET_MAD": {"cell_angstrom": [[3.897, 7.794, 0.0], [-7.794, 3.897, 0.0], [0.0, 0.0, 29.775]], "elements": ["Sr", "Sr", "Sr", "Sr", "Sr", "O", "O", "O", "O", "O", "Ti", "Ti", "Ti", "Ti", "Ti", "O", "O", "O", "O", "O", "O", "O", "O", "O", "O", "Sr", "Sr", "Sr", "Sr", "Sr", "O", "O", "O", "O", "O", "Ti", "Ti", "Ti", "Ti", "Ti", "O", "O", "O", "O", "O", "O", "O", "O", "O", "O", "Sr", "Sr", "Sr", "Sr", "Sr", "O", "O", "O", "O", "O", "Ti", "Ti", "Ti", "Ti", "Ti", "O", "O", "O", "O", "O", "O", "O", "O", "O", "O", "Ag", "Ag", "Ag", "Ag", "Ag", "Ag", "Ag", "Ag", "Ag", "Ag", "Ag", "Ag", "Ag", "Ag", "Ag", "Ag", "Ag", "Ag", "Ag", "Ag", "Ag", "Ag", "Ag", "Ag", "Ag", "Ag", "Ag", "Ag", "Ag", "Ag", "Ag", "Ag", "Ag", "Ag", "Ag", "Ag"], "positions_angstrom": [[-3.894, 3.9, 15.104], [-3.89, 7.827, 15.093], [-3.934, 11.709, 15.093], [0.027, 3.877, 15.093], [-0.03, 7.758, 15.093], [-1.9, 1.984, 15.261], [-1.958, 5.88, 15.247], [-1.93, 9.69, 15.265], [-5.887, 5.841, 15.253], [1.957, 5.838, 15.221], [-1.957, 1.954, 13.362], [-1.958, 5.846, 13.36], [-1.952, 9.744, 13.365], [-5.852, 5.844, 13.362], [1.94, 5.847, 13.354], [0.008, 9.745, 13.322], [-3.901, 5.841, 13.312], [-3.888, 9.746, 13.3], [0.002, 1.945, 13.278], [-0.001, 5.842, 13.294], [-1.949, 3.902, 13.305], [-1.947, 7.794, 13.278], [-5.839, 3.889, 13.326], [-5.84, 7.789, 13.29], [1.947, 7.8, 13.309], [-3.9, 3.897, 11.301], [-3.898, 7.794, 11.303], [-0.002, 0.002, 11.302], [-0.003, 3.896, 11.303], [-0.004, 7.795, 11.302], [-1.955, 1.953, 11.33], [-1.956, 5.841, 11.326], [-1.937, 9.749, 11.332], [-5.84, 5.832, 11.328], [1.952, 5.85, 11.321], [-1.949, 1.949, 9.406], [-1.949, 5.846, 9.406], [-1.949, 9.743, 9.406], [-5.846, 5.846, 9.406], [1.948, 5.846, 9.406], [-3.897, 1.949, 9.406], [-3.897, 5.846, 9.406], [-3.897, 9.743, 9.406], [0.0, 1.949, 9.406], [0.0, 5.846, 9.406], [-1.949, 3.897, 9.406], [-1.949, 7.794, 9.406], [-5.846, 3.897, 9.406], [1.948, 3.897, 9.406], [1.948, 7.794, 9.406], [-3.884, 3.912, 7.338], [-3.884, 7.809, 7.338], [-7.781, 3.912, 7.338], [0.014, 3.912, 7.338], [0.014, 7.809, 7.338], [-1.96, 1.939, 7.431], [-1.96, 5.836, 7.431], [-1.96, 9.734, 7.431], [-5.857, 5.836, 7.431], [1.937, 5.836, 7.431], [-1.901, 1.997, 5.595], [-1.901, 5.894, 5.595], [-1.901, 9.791, 5.595], [-5.798, 5.894, 5.595], [1.996, 5.894, 5.595], [-0.046, 9.705, 5.501], [-3.943, 5.808, 5.501], [-3.943, 9.705, 5.501], [-0.046, 1.911, 5.501], [-0.046, 5.808, 5.501], [-1.991, 3.857, 5.5], [-1.991, 7.754, 5.5], [-5.888, 3.857, 5.5], [1.906, 3.857, 5.5], [1.906, 7.754, 5.5], [-2.688, 6.504, 18.06], [-0.117, 5.23, 18.204], [-5.314, 7.872, 18.206], [-4.02, 3.959, 18.294], [-1.491, 2.59, 17.986], [-6.566, 5.286, 18.035], [-1.473, 9.22, 17.966], [1.148, 7.812, 18.218], [-4.06, 10.46, 18.213], [-3.333, 8.488, 20.14], [-0.817, 7.213, 20.149], [1.814, 5.89, 20.225], [-4.665, 5.924, 20.184], [-2.05, 4.573, 20.179], [0.501, 3.259, 20.139], [-5.996, 3.309, 20.172], [-3.397, 1.975, 20.166], [-0.769, 0.741, 20.144], [-2.727, 6.545, 22.238], [-0.129, 5.246, 22.238], [-5.325, 7.844, 22.238], [-4.026, 3.946, 22.238], [-1.428, 2.648, 22.238], [-6.624, 5.246, 22.238], [-1.428, 9.143, 22.238], [1.17, 7.844, 22.238], [-4.026, 10.442, 22.238], [-3.377, 8.493, 24.275], [-0.779, 7.194, 24.275], [1.819, 5.895, 24.275], [-4.676, 5.895, 24.275], [-2.078, 4.596, 24.275], [0.52, 3.297, 24.275], [-5.975, 3.297, 24.275], [-3.377, 1.998, 24.275], [-0.779, 0.699, 24.275]]}, "structure_relaxed_by_DFT": {"cell_angstrom": [[3.897, 7.794, 0.0], [-7.794, 3.897, 0.0], [0.0, 0.0, 29.775]], "elements": ["Sr", "Sr", "Sr", "Sr", "Sr", "O", "O", "O", "O", "O", "Ti", "Ti", "Ti", "Ti", "Ti", "O", "O", "O", "O", "O", "O", "O", "O", "O", "O", "Sr", "Sr", "Sr", "Sr", "Sr", "O", "O", "O", "O", "O", "Ti", "Ti", "Ti", "Ti", "Ti", "O", "O", "O", "O", "O", "O", "O", "O", "O", "O", "Sr", "Sr", "Sr", "Sr", "Sr", "O", "O", "O", "O", "O", "Ti", "Ti", "Ti", "Ti", "Ti", "O", "O", "O", "O", "O", "O", "O", "O", "O", "O", "Ag", "Ag", "Ag", "Ag", "Ag", "Ag", "Ag", "Ag", "Ag", "Ag", "Ag", "Ag", "Ag", "Ag", "Ag", "Ag", "Ag", "Ag", "Ag", "Ag", "Ag", "Ag", "Ag", "Ag", "Ag", "Ag", "Ag", "Ag", "Ag", "Ag", "Ag", "Ag", "Ag", "Ag", "Ag", "Ag"], "positions_angstrom": [[-3.895, 3.899, 15.043], [-3.888, 7.824, 15.038], [-3.921, 11.703, 15.036], [0.025, 3.883, 15.042], [-0.021, 7.774, 15.042], [-1.896, 1.99, 15.26], [-1.978, 5.906, 15.247], [-1.928, 9.68, 15.258], [-5.919, 5.824, 15.251], [1.958, 5.835, 15.207], [-1.947, 1.954, 13.328], [-1.953, 5.849, 13.333], [-1.947, 9.741, 13.318], [-5.85, 5.844, 13.33], [1.946, 5.846, 13.335], [0.006, 9.746, 13.301], [-3.91, 5.845, 13.299], [-3.891, 9.748, 13.276], [-0.006, 1.948, 13.25], [-0.008, 5.844, 13.283], [-1.953, 3.907, 13.294], [-1.951, 7.796, 13.249], [-5.846, 3.888, 13.3], [-5.846, 7.787, 13.275], [1.942, 7.803, 13.29], [-3.896, 3.9, 11.281], [-3.9, 7.792, 11.283], [-0.002, 0.001, 11.283], [-0.001, 3.899, 11.284], [0.0, 7.791, 11.283], [-1.959, 1.957, 11.331], [-1.961, 5.841, 11.327], [-1.937, 9.75, 11.331], [-5.843, 5.832, 11.328], [1.947, 5.849, 11.321], [-1.949, 1.949, 9.406], [-1.949, 5.846, 9.406], [-1.949, 9.743, 9.406], [-5.846, 5.846, 9.406], [1.948, 5.846, 9.406], [-3.897, 1.949, 9.406], [-3.897, 5.846, 9.406], [-3.897, 9.743, 9.406], [0.0, 1.949, 9.406], [0.0, 5.846, 9.406], [-1.949, 3.897, 9.406], [-1.949, 7.794, 9.406], [-5.846, 3.897, 9.406], [1.948, 3.897, 9.406], [1.948, 7.794, 9.406], [-3.884, 3.912, 7.338], [-3.884, 7.809, 7.338], [-7.781, 3.912, 7.338], [0.014, 3.912, 7.338], [0.014, 7.809, 7.338], [-1.96, 1.939, 7.431], [-1.96, 5.836, 7.431], [-1.96, 9.734, 7.431], [-5.857, 5.836, 7.431], [1.937, 5.836, 7.431], [-1.901, 1.997, 5.595], [-1.901, 5.894, 5.595], [-1.901, 9.791, 5.595], [-5.798, 5.894, 5.595], [1.996, 5.894, 5.595], [-0.046, 9.705, 5.501], [-3.943, 5.808, 5.501], [-3.943, 9.705, 5.501], [-0.046, 1.911, 5.501], [-0.046, 5.808, 5.501], [-1.991, 3.857, 5.5], [-1.991, 7.754, 5.5], [-5.888, 3.857, 5.5], [1.906, 3.857, 5.5], [1.906, 7.754, 5.5], [-2.669, 6.474, 17.804], [-0.111, 5.223, 17.992], [-5.306, 7.884, 17.98], [-4.022, 3.944, 18.108], [-1.497, 2.559, 17.734], [-6.531, 5.309, 17.768], [-1.502, 9.223, 17.739], [1.14, 7.809, 18.019], [-4.067, 10.471, 18.002], [-3.334, 8.481, 19.878], [-0.827, 7.213, 19.894], [1.813, 5.889, 19.985], [-4.661, 5.931, 19.929], [-2.047, 4.568, 19.93], [0.5, 3.253, 19.872], [-6.007, 3.315, 19.925], [-3.398, 1.97, 19.928], [-0.761, 0.748, 19.888], [-2.731, 6.546, 21.948], [-0.133, 5.247, 21.948], [-5.329, 7.845, 21.948], [-4.03, 3.948, 21.948], [-1.432, 2.649, 21.948], [-6.628, 5.247, 21.948], [-1.432, 9.144, 21.948], [1.166, 7.845, 21.948], [-4.03, 10.443, 21.948], [-3.381, 8.495, 23.986], [-0.783, 7.196, 23.986], [1.815, 5.897, 23.986], [-4.68, 5.897, 23.986], [-2.082, 4.598, 23.986], [0.516, 3.299, 23.986], [-5.979, 3.299, 23.986], [-3.381, 2.0, 23.986], [-0.783, 0.701, 23.986]]}, "run_times": ["search of a film's placings with PET-MAD (111 atoms): 67 s on 16 vCPUs (AMD EPYC).", "r²SCAN+rVV10 relaxation of a slab, 5 runs (36 to 111 atoms): 70 to 1,597 s each on 16 vCPUs (AMD EPYC, Intel Xeon).", "r²SCAN+rVV10 levels of a slab (111 atoms): 271 s on 16 vCPUs (Intel Xeon)."]}